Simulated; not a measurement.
{"formula": "MgPd7Te2", "space_group": "I4/mmm", "property": "relaxed structure and formation energy", "method": {"name": "r²SCAN", "program": "dft", "known_error": "On compounds other than oxides and halides in our tests, it missed measured formation enthalpies by 0.06 eV per atom and volumes by 1.6% on average. Its competing phases and elements may have used any of our builds. Put on one zero, their energies agreed within 0.13 meV per atom in nine of ten, but about one magnetic run in fifty ended in another state."}, "notes": ["A learned potential took the relaxation's first steps, and DFT finished it. No distortion of lower symmetry was looked for, except any that an order of spins or orbitals brings, so the crystal may be unstable against one.", "The values with spin–orbit coupling rest on a further run, with no atom moved. All the others leave it out.", "The hull is built from a list of measured and predicted phases of these elements, in the same method. Most of those were relaxed by a learned potential and then loosely by DFT, which in a few left the potential's cell as it was.", "In our tests the cohesive energies of 22 transition metals missed by 0.4 eV per atom on average, and a compound carries its elements' errors in proportion.", "The states at the Fermi level are averaged over about 0.1 eV.", "A label such as Pd1 counts that element's sites, in the structure's order.", "The formation energy is relative to hcp Mg, fcc Pd (ferromagnetic in r²SCAN, unlike the real metal; the moments lower that metal by about 10 meV per Pd atom) and trigonal Te.", "Our list of phases has no other structure of this formula, so none was compared."], "structure": {"cell": {"a": 4.007, "c": 22.257}, "sites": [["Mg", "2a", 0, 0, 0], ["Pd", "2b", 0, 0, 0.5], ["Pd", "4d", 0, 0.5, 0.25], ["Pd", "8g", 0, 0.5, 0.0866], ["Te", "4e", 0, 0, 0.3343]], "relaxed_in": "r²SCAN", "before_relaxation": {"source": "a calculated one from the Alexandria database", "space_group": "I4/mmm", "cell": {"a": 4.04, "c": 22.417}, "sites": [["Mg", "2a", 0, 0, 0], ["Pd", "2b", 0, 0, 0.5], ["Pd", "4d", 0, 0.5, 0.25], ["Pd", "8g", 0, 0.5, 0.0871], ["Te", "4e", 0, 0, 0.3341]]}}, "values": {"formation_energy_eV_per_atom": -0.385, "energy_above_hull_meV_per_atom": 44, "cohesive_energy_eV_per_atom": 3.88, "band_gap_eV": 0.0, "states_at_fermi_level_per_eV_per_atom": 0.46, "unenhanced_sommerfeld_coefficient_mJ_per_K2_per_mol_of_atoms": 1.09, "density_g_per_cm3": 9.52, "volume_Å3_per_atom": 17.87, "magnetic_order": "none", "formation_energy_with_spin_orbit_eV_per_atom": -0.375, "band_gap_with_spin_orbit_eV": 0.0, "states_at_fermi_level_with_spin_orbit_per_eV_per_atom": 0.46, "dimensions_of_bonding": 3, "is_polar": false, "nearest_neighbours_Å": {"Pd–Te": 2.67, "Mg–Pd": 2.78, "Pd–Pd": 2.78}, "neighbours": {"Mg": "12 Pd (8 at 2.78 and 4 at 2.83 Å) [cuboctahedron]", "Pd1": "8 Pd at 2.78 Å and 4 Mg at 2.83 Å [cuboctahedron]", "Pd2": "4 Te at 2.75 Å and 4 Pd at 2.83 Å [PdTe₄ tetrahedron, angles 94 to 118°]", "Pd3": "2 Te at 2.67 Å, 2 Mg at 2.78 Å and 6 Pd (2 at 2.78 and 4 at 2.83 Å)", "Te": "8 Pd (4 at 2.67 and 4 at 2.75 Å) [distorted TePd₈ cube]"}, "lowest_mixture_of_other_formulas": [{"formula": "MgPd5Te", "space_group": "P4/mmm", "share_of_atoms": 0.7, "formation_energy_eV_per_atom": -0.465, "structure_is_from": "OQMD"}, {"formula": "Pd3Te2", "space_group": "R32", "share_of_atoms": 0.214, "formation_energy_eV_per_atom": -0.398, "structure_is_from": "OQMD"}, {"formula": "Pd5Te", "space_group": "C2/m", "share_of_atoms": 0.086, "formation_energy_eV_per_atom": -0.208, "structure_is_by_analogy": true}], "energy_above_that_mixture_meV_per_atom": 44}, "notes_on_the_results": {"notes": ["Through its 4 Te, Pd2 shares edges with 6 Pd, and corners with 16 Pd (Pd–Te–Pd 94 to 178°). Through its 2 Te, Pd3 shares an edge with 1 Pd, and corners with 12 Pd (Pd–Te–Pd 64 to 178°). That count leaves out Mg.", "No lower state came from starting with parallel or opposed spins."]}, "run_times": {"relaxation_and_ground_state": ["The learned potential PET-MAD, first guess at the structure, which DFT may not use (10 atoms): 13 s on 4 vCPUs (AMD EPYC).", "r²SCAN single point, 8 runs (10 atoms): from 7 s (243 k-points, light settings) to 18 s (243 k-points, spin-polarised, light settings) on 4 vCPUs (AMD EPYC), summing to 99 s.", "r²SCAN single point, 3 runs (20 atoms, 100 k-points, spin-polarised, light settings): 13 to 20 s each on 16 vCPUs (AMD EPYC), summing to 49 s.", "r²SCAN relaxation (10 atoms, 243 k-points, 6 steps): 9 s on 16 vCPUs (AMD EPYC).", "r²SCAN single point with band energies (10 atoms, 256 k-points, bands at 119 k-points): 32 s on 16 vCPUs (Intel Xeon).", "r²SCAN single point with density of states (10 atoms, 147 k-points, 1,176-point k-mesh for the density of states): 21 s on 4 vCPUs (AMD EPYC).", "r²SCAN+SOC single point with density of states (10 atoms, 147 k-points, 1,176-point k-mesh for the density of states): 24 s on 16 vCPUs (AMD EPYC).", "Together these used 39 vCPU-minutes."]}}